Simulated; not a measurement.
{"formula": "Sr4LaZn5", "space_group": "P4/mmm", "property": "magnetic ground state among collinear orders", "method": {"name": "r²SCAN", "program": "dft", "known_error": "On metals with no moment on V to Ni or in an f shell in our tests, it told rightly whether a magnet has a net moment or is an antiferromagnet in 4 of 7, gave moments to 7 of 18 that have no magnetic order, and made weak magnets' moments several times too large. Its competing phases and elements may have used any of our builds. Put on one zero, their energies agreed within 0.13 meV per atom in nine of ten, but about one magnetic run in fifty ended in another state."}, "notes": ["The moments are spins alone, and a site's is that within a sphere whose radius is about 0.4 of its atom's shortest bond.", "The polarisation is averaged over about 0.1 eV."], "caution": "Some of these results are doubtful; see the notes after them.", "structure": {"cell": {"a": 3.856, "c": 19.288}, "sites": [["Sr", "2g", 0, 0, 0.1967], ["Sr", "2g", 0, 0, 0.3988], ["La", "1a", 0, 0, 0], ["Zn", "1d", 0.5, 0.5, 0.5], ["Zn", "2h", 0.5, 0.5, 0.0903], ["Zn", "2h", 0.5, 0.5, 0.2989]], "relaxed_in": "r²SCAN", "starting_structure": "a calculated one from the Alexandria database"}, "values": {"magnetic_order": "ferromagnetic", "kind_of_order_is_decided_in_this_method": false, "net_moment_μB_per_formula_unit": 0.27, "magnetisation_T": 0.011, "site_moments_μB": {"La": 0.11}, "spin_polarisation_at_fermi_level_percent": 2, "list_of_orders": [{"order": "parallel spins", "energy_meV_per_magnetic_atom": 0}, {"order": "no moments", "energy_meV_per_magnetic_atom": 13.3}]}, "ground_state": {"method": "r²SCAN", "program": "dft", "energy_above_hull_meV_per_atom": 43}, "notes_on_the_results": {"notes": ["By their coarse meshes of k-points, the list's energies can be several meV off.", "The magnetic order is undecided, since a rougher run with opposed spins, which are slight within the atomic spheres, ended near or below parallel spins and wasn't followed up. The values are for the lowest of the other states. DFT often gives a metal weak moments that the real one lacks, so this one's may not be real.", "No state is clearly lower than this one, of those found from five collinear starts. The list's distances and energies, per La, are from rougher runs with fewer k-points, on the structure relaxed from parallel spins. With the full k-points, and relaxed only where that promised a gain, the best other state lies 12.9 meV per La higher. One rougher run, whose opposed spins are slight within the atomic spheres, ended level with parallel spins, and isn't counted among the other states. So parallel spins may lead by less or not at all."]}}